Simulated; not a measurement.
{"formula": "CaWON2", "space_group": "Pmc2_1", "property": "band gap under pressure", "method": {"name": "r²SCAN, from cells of slightly less and more volume with the shape and atoms relaxed, at 0 K", "program": "dft", "known_error": "In our tests of r²SCAN on nine mostly stiff crystals without moments, the gap's dE/d ln V was on average 1.0 eV from the measured one and its dE/dP 7 meV per GPa, though a soft crystal's error per GPa can be many times that."}, "notes": ["The slopes leave out spin–orbit coupling, which can change them.", "The remaining notes are on the crystal's structure and ground state.", "The gap in r²SCAN is typically 20 to 30% too narrow, by our tests."], "caution": "Some of these results are doubtful; see the notes after them.", "structure": {"cell": {"a": 3.626, "b": 6.101, "c": 5.801}, "sites": [["Ca", "2a", 0, 0.1614, 0], ["W", "2b", 0.5, 0.3154, 0.4797], ["O", "2b", 0.5, 0.1027, 0.7203], ["N", "2a", 0, 0.2299, 0.4074], ["N", "2b", 0.5, 0.431, 0.1347]], "relaxed_in": "r²SCAN", "starting_structure": "a calculated one from the Open Quantum Materials Database"}, "values": {"gap_slope_with_pressure_meV_per_GPa": -33.5, "gap_slope_with_log_volume_eV": 4.01, "least_direct_gap_slope_with_log_volume_eV": null, "hydrostatic_bulk_modulus_GPa": 120}, "ground_state": {"method": "r²SCAN", "program": "dft", "energy_above_hull_meV_per_atom": 0, "band_gap_eV": 1.77, "band_gap_with_spin_orbit_eV": 1.72, "magnetic_order": "none"}, "notes_on_the_results": {"notes": ["With 2% less and more volume (steps of 0.02 in ln V), and the shape and atoms relaxed, the pressure changes by +2.41 and −2.39 GPa, which is a bulk modulus of 120 GPa. Each 1% of volume changes a by −0.09%, b by 0.67% and c by 0.42%.", "The r²SCAN gap changes by −81 meV when squeezed and by +79 meV when stretched, so dE/d ln V is 4.01 eV and dE/dP is −33.5 meV per GPa.", "The least direct gap changes by −14 meV when squeezed and by +5 meV when stretched. Those make no single slope. The squeezed side alone gives a dE/d ln V of 0.72 eV and the stretched side 0.26, and neither counts as a result.", "Its elastic constants didn't settle whether the structure is mechanically stable, and these results are for it with its symmetry kept."]}, "run_times": {"this_property": ["r²SCAN relaxation in a fixed cell, 8 runs (10 atoms, 300 k-points): from 7 s (1 step) to 15 s (6 steps) on 16 vCPUs (AMD EPYC), summing to 96 s.", "r²SCAN single point with band energies, 3 runs (10 atoms, 72 k-points, bands at 57 k-points): 10 to 14 s each on 4 vCPUs (AMD EPYC), summing to 36 s.", "Together these used 28 vCPU-minutes."]}}